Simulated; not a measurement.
{"series": "Conductors on both sides of 2 atomic planes of W(110)", "what_changes": "the conductor, and with it the match of the lattices", "about": "These values are gathered from the members' own records, and the series may have further members that aren't given here. A pair of members is compared in the methods that have both. The methods disagree on it if two put it in opposite orders, each by more than any stated margin, and it's otherwise too close to tell if one is within that margin. Signs are counted likewise. A percentage is null where the mean size is within the margin. Agreement between methods doesn't show that they're right.", "quantities": [{"quantity": "the specific resistance at 300 K, in fΩ m²", "methods_and_checks": ["Landauer transmission at zero bias between perfect leads, by plane-wave DFT, with every method on one structure. The value is 1/G − (1/G₁ + 1/G₂)/2, where G₁ and G₂ are the ballistic conductances of the two leads alone. This method missed its lab check. On sharp joins of 27 pairs of elemental metals, the main method differed from the resistances measured in cold, mostly sputtered multilayers by a factor of 1.8 on average, with 16 too high, and several off by over threefold. A magnet counted by a quarter of the sum of its two spins' resistances. Without the 4 pairs that mix most in those samples the mean factor was 1.6. Where two pairs' measurements differ by over 75%, it ordered them rightly 83% of the time. Through a layer of h-BN it was many orders of magnitude under the one measurement, whose transferred sheet may not have been in clean contact. We found no usable measurement for a conducting liner, a residue or a compound's join."], "members": [{"member": "Cu(111)", "note": "9:7:9 cells of Cu:W:Cu, with their closest rows 7° apart and strains of up to 1.7%.", "r²SCAN": 0.757, "PBEsol": 0.733, "LAK": 0.846}, {"member": "Ir(111)", "note": "15:14:15 cells of Ir:W:Ir, with their closest rows 11° apart and strains of up to 1.8%.", "r²SCAN": 1.46, "PBEsol": 1.36, "LAK": 1.57, "PBEsol+SOC": 1.52}, {"member": "Rh(111)", "note": "6:5:6 cells of Rh:W:Rh, with their closest rows 19° apart and strains of up to 2.6%.", "r²SCAN": 1.35, "PBEsol": 1.27, "LAK": 1.45}], "agreement": {"margin": 0.02, "all methods": {"on_each_member's_sign": {"agree": 3, "disagree": 0}, "on_each_pair's_order": {"agree": 3, "disagree": 0}}, "PBEsol against r²SCAN": {"on_each_member's_sign": {"agree": 3, "disagree": 0}, "on_each_pair's_order": {"agree": 3, "disagree": 0}, "mean_difference": -0.068, "mean_absolute_difference_as_percent_of_the_mean_size": 5.7, "mean_absolute_difference_in_changes_between_members_as_percent_of_their_mean_size": 10.8}, "LAK against r²SCAN": {"on_each_member's_sign": {"agree": 3, "disagree": 0}, "on_each_pair's_order": {"agree": 3, "disagree": 0}, "mean_difference": 0.0997, "mean_absolute_difference_as_percent_of_the_mean_size": 8.4, "mean_absolute_difference_in_changes_between_members_as_percent_of_their_mean_size": 3.0}}}, {"quantity": "the work of adhesion (the least, where several interfaces were parted), in J/m²", "methods_and_checks": ["Plane-wave DFT, at 0 K, with the other methods as single points. Works of adhesion missed our lab check, on 12 similar pairs, nearly all with Cu. Clean cells at 0 K differed from the measurements, most of which were made hot, by 99% of their size on average (10 too high)."], "members": [{"member": "Cu(111)", "note": "9:7:9 cells of Cu:W:Cu, with their closest rows 7° apart and strains of up to 1.7%.", "r²SCAN": 3.74, "PBEsol": 3.97, "RPBE": 2.98}, {"member": "Ir(111)", "note": "15:14:15 cells of Ir:W:Ir, with their closest rows 11° apart and strains of up to 1.8%.", "r²SCAN": 5.51, "PBEsol": 5.73, "RPBE": 4.72}, {"member": "Rh(111)", "note": "6:5:6 cells of Rh:W:Rh, with their closest rows 19° apart and strains of up to 2.6%.", "r²SCAN": 5.13, "PBEsol": 5.39, "RPBE": 4.36}], "agreement": {"margin": 0.05, "all methods": {"on_each_member's_sign": {"agree": 3, "disagree": 0}, "on_each_pair's_order": {"agree": 3, "disagree": 0}}, "PBEsol against r²SCAN": {"on_each_member's_sign": {"agree": 3, "disagree": 0}, "on_each_pair's_order": {"agree": 3, "disagree": 0}, "mean_difference": 0.237, "mean_absolute_difference_as_percent_of_the_mean_size": 4.9, "mean_absolute_difference_in_changes_between_members_as_percent_of_their_mean_size": 2.3}, "RPBE against r²SCAN": {"on_each_member's_sign": {"agree": 3, "disagree": 0}, "on_each_pair's_order": {"agree": 3, "disagree": 0}, "mean_difference": -0.773, "mean_absolute_difference_as_percent_of_the_mean_size": 16.1, "mean_absolute_difference_in_changes_between_members_as_percent_of_their_mean_size": 1.7}}}]}